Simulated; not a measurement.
{"series": "Capture at the (+2/+1) level of v_O in crystalline InGaZnO₄, with Ga and Zn ordered in rows, alone and with a neighbouring defect", "what_changes": "the neighbour", "about": "These values are gathered from the members' own records, and the series may have further members that aren't given here. A pair of members is compared in the methods that have both. The methods disagree on it if two put it in opposite orders, each by more than any stated margin, and it's otherwise too close to tell if one is within that margin. Signs are counted likewise. A percentage is null where the mean size is within the margin. Agreement between methods doesn't show that they're right.", "quantities": [{"quantity": "the level above the valence band, in eV", "methods_and_checks": ["DFT, in supercells of 120 to 224 sites, with the screened hybrid HSE06, r²SCAN with 1/ε∞ of exact exchange (DD-r²SCAN), the middle-range hybrid HISS and plain r²SCAN. Each has its own band edges and its own curves, along the line between the two charges' minima. A small v is a vacancy. HSE06's levels passed their lab check, missing 55 measured ones, mostly in Si, Ge and GaN, by 0.13 eV on average (10% of the gap), while HISS's and r²SCAN's failed it. HSE06's differences within a host missed by 0.14 eV, nearly their own mean size, its only three in oxides were about 0.4 eV too shallow, and no gate oxide or silicon nitride was checked."], "members": [{"member": "Mg_Zn–v_O", "note": "It lies on site 4 of O's 4 kinds (3 In and 1 Zn at a mean 2.12 Å in the crystal). +1 is never the stable charge. Its own record has further notes.", "HSE06": 2.62, "DD-r²SCAN": 3.2, "HISS": 3.32, "r²SCAN": 1.62}, {"member": "Al_Ga–v_O", "note": "It lies on site 2 of O's 4 kinds (1 Ga and 3 In at a mean 2.15 Å in the crystal). +1 is never the stable charge. Its own record has further notes. It's outside the gap in r²SCAN.", "HSE06": 2.88, "DD-r²SCAN": 3.48, "HISS": 3.61, "r²SCAN": 1.83}, {"member": "Sn_Ga–v_O", "note": "It lies on site 1 of O's 4 kinds (2 Ga and 2 Zn at a mean 1.99 Å in the crystal). +2 is never the stable charge. Its own record has further notes.", "HSE06": 1.0, "DD-r²SCAN": 1.64, "HISS": 1.63}, {"member": "Sn_In–v_O", "note": "It lies on site 2 of In's 2 kinds (6 O at a mean 2.19 Å in the crystal) and site 4 of O's 4 kinds (3 In and 1 Zn at a mean 2.12 Å in the crystal). +2 is never the stable charge. Its own record has further notes.", "HSE06": 1.95, "DD-r²SCAN": 2.59, "HISS": 2.6, "r²SCAN": 1.0}]}, {"quantity": "the mean of the two charges' relaxation energies, in eV", "methods_and_checks": ["DFT, in supercells of 120 to 224 sites, with the screened hybrid HSE06, r²SCAN with 1/ε∞ of exact exchange (DD-r²SCAN), the middle-range hybrid HISS and plain r²SCAN. Each has its own band edges and its own curves, along the line between the two charges' minima. A small v is a vacancy. These missed their lab check: 20 in HSE06, mostly in GaN, were too large by 0.17 eV on average (53% of their mean), as an offset and not a factor, though changes within a host were good to 28%."], "members": [{"member": "Mg_Zn–v_O", "note": "It lies on site 4 of O's 4 kinds (3 In and 1 Zn at a mean 2.12 Å in the crystal). +1 is never the stable charge. Its own record has further notes. HSE06's, DD-r²SCAN's, HISS's and r²SCAN's rest on an extended curve.", "HSE06": 0.96, "DD-r²SCAN": 1.01, "HISS": 1.07, "r²SCAN": 0.86}, {"member": "Al_Ga–v_O", "note": "It lies on site 2 of O's 4 kinds (1 Ga and 3 In at a mean 2.15 Å in the crystal). +1 is never the stable charge. Its own record has further notes. HSE06's, DD-r²SCAN's, HISS's and r²SCAN's rest on an extended curve.", "HSE06": 0.83, "DD-r²SCAN": 0.98, "HISS": 1.05, "r²SCAN": 0.7}, {"member": "Sn_Ga–v_O", "note": "It lies on site 1 of O's 4 kinds (2 Ga and 2 Zn at a mean 1.99 Å in the crystal). +2 is never the stable charge. Its own record has further notes. r²SCAN's rests on an extended curve.", "HSE06": 1.02, "DD-r²SCAN": 1.1, "HISS": 1.18, "r²SCAN": 0.85}, {"member": "Sn_In–v_O", "note": "It lies on site 2 of In's 2 kinds (6 O at a mean 2.19 Å in the crystal) and site 4 of O's 4 kinds (3 In and 1 Zn at a mean 2.12 Å in the crystal). +2 is never the stable charge. Its own record has further notes.", "HSE06": 0.97, "DD-r²SCAN": 1.04, "HISS": 1.14, "r²SCAN": 0.85}], "agreement": {"margin": 0.03, "all methods": {"on_each_member's_sign": {"agree": 4, "disagree": 0}, "on_each_pair's_order": {"agree": 2, "disagree": 0, "too_close_to_tell": 4}}, "DD-r²SCAN against HSE06": {"on_each_member's_sign": {"agree": 4, "disagree": 0}, "on_each_pair's_order": {"agree": 4, "disagree": 0, "too_close_to_tell": 2}, "mean_difference": 0.0875, "mean_absolute_difference_as_percent_of_the_mean_size": 9.3, "mean_absolute_difference_in_changes_between_members_as_percent_of_their_mean_size": 53.4}, "HISS against HSE06": {"on_each_member's_sign": {"agree": 4, "disagree": 0}, "on_each_pair's_order": {"agree": 4, "disagree": 0, "too_close_to_tell": 2}, "mean_difference": 0.165, "mean_absolute_difference_as_percent_of_the_mean_size": 17.5, "mean_absolute_difference_in_changes_between_members_as_percent_of_their_mean_size": 58.6}, "r²SCAN against HSE06": {"on_each_member's_sign": {"agree": 4, "disagree": 0}, "on_each_pair's_order": {"agree": 3, "disagree": 0, "too_close_to_tell": 3}, "mean_absolute_difference_as_percent_of_the_mean_size": 13.8, "mean_absolute_difference_in_changes_between_members_as_percent_of_their_mean_size": 37.9}}}, {"quantity": "the classical barrier to capturing an electron, in eV, where the level is in the gap and the curves give one under 2.5", "methods_and_checks": ["DFT, in supercells of 120 to 224 sites, with the screened hybrid HSE06, r²SCAN with 1/ε∞ of exact exchange (DD-r²SCAN), the middle-range hybrid HISS and plain r²SCAN. Each has its own band edges and its own curves, along the line between the two charges' minima. A small v is a vacancy. These missed their lab check: half of 16 in HSE06 were 0.12 to 2.3 eV where the measured activation energy is under 0.09, so a high one doesn't show that the real capture is slow."], "members": [{"member": "Mg_Zn–v_O", "note": "It lies on site 4 of O's 4 kinds (3 In and 1 Zn at a mean 2.12 Å in the crystal). +1 is never the stable charge. Its own record has further notes. HSE06's, DD-r²SCAN's, HISS's and r²SCAN's rest on an extended curve.", "HSE06": 0.07, "DD-r²SCAN": 0.0, "HISS": 0.02}, {"member": "Al_Ga–v_O", "note": "It lies on site 2 of O's 4 kinds (1 Ga and 3 In at a mean 2.15 Å in the crystal). +1 is never the stable charge. Its own record has further notes. HSE06's, DD-r²SCAN's and HISS's rest on an extended curve.", "DD-r²SCAN": 0.02, "HISS": 0.07}, {"member": "Sn_Ga–v_O", "note": "It lies on site 1 of O's 4 kinds (2 Ga and 2 Zn at a mean 1.99 Å in the crystal). +2 is never the stable charge. Its own record has further notes."}, {"member": "Sn_In–v_O", "note": "It lies on site 2 of In's 2 kinds (6 O at a mean 2.19 Å in the crystal) and site 4 of O's 4 kinds (3 In and 1 Zn at a mean 2.12 Å in the crystal). +2 is never the stable charge. Its own record has further notes. HSE06's rests on an extended curve.", "HSE06": 0.01, "HISS": 0.05, "r²SCAN": 0.0}]}, {"quantity": "the classical barrier to capturing a hole, in eV, where the level is in the gap and the curves give one under 2.5", "methods_and_checks": ["DFT, in supercells of 120 to 224 sites, with the screened hybrid HSE06, r²SCAN with 1/ε∞ of exact exchange (DD-r²SCAN), the middle-range hybrid HISS and plain r²SCAN. Each has its own band edges and its own curves, along the line between the two charges' minima. A small v is a vacancy. These missed their lab check: half of 16 in HSE06 were 0.12 to 2.3 eV where the measured activation energy is under 0.09, so a high one doesn't show that the real capture is slow."], "members": [{"member": "Mg_Zn–v_O", "note": "It lies on site 4 of O's 4 kinds (3 In and 1 Zn at a mean 2.12 Å in the crystal). +1 is never the stable charge. Its own record has further notes."}, {"member": "Al_Ga–v_O", "note": "It lies on site 2 of O's 4 kinds (1 Ga and 3 In at a mean 2.15 Å in the crystal). +1 is never the stable charge. Its own record has further notes."}, {"member": "Sn_Ga–v_O", "note": "It lies on site 1 of O's 4 kinds (2 Ga and 2 Zn at a mean 1.99 Å in the crystal). +2 is never the stable charge. Its own record has further notes.", "HSE06": 0.0, "DD-r²SCAN": 0.09, "HISS": 0.06}, {"member": "Sn_In–v_O", "note": "It lies on site 2 of In's 2 kinds (6 O at a mean 2.19 Å in the crystal) and site 4 of O's 4 kinds (3 In and 1 Zn at a mean 2.12 Å in the crystal). +2 is never the stable charge. Its own record has further notes. r²SCAN's rests on an extended curve.", "r²SCAN": 0.0}]}]}